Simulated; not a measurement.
{"formula": "La2Au5Al5", "space_group": "Pmmm", "property": "optical response and colour of a metal", "method": {"name": "r²SCAN", "program": "dft", "known_error": "In our tests on 21 metals, its reflectance near 633 nm missed the measured one by 4 percentage points in the median, but by 19 to 28 in copper, TiN and AuAl₂, and in an earlier test by 38 in VN."}, "notes": ["The spectrum is that of independent particles, without local fields or spin–orbit coupling. The free electrons' damping isn't calculated, but taken as 0.1 eV. The transitions between bands are smeared by 0.1 eV, and their lifetimes, which would smooth peaks and dips, are left out.", "A reflectance is a flat surface's at normal incidence, and the colour is that of its mirror reflection in daylight. They and ε are means over polarisations. The film is free-standing and has that mean ε, and the sunlight is AM1.5G. The sphere is far smaller than the wavelength, and a value for a range is a mean over photon energy.", "r²SCAN puts the filled d bands of Au too high, so any transitions from them begin too low, in a true metal by some tenths of an eV. r²SCAN misplaces the f levels of La, so the transitions from or to them are unreliable.", "The lowest plasmon is taken as the first energy at which ε₁ rises through zero with an ε₂ under 2, or under 5 if that zero is sharp. The strongest peak of energy loss can lie far higher. Over 8 eV ε₁ often grazes zero, so the plasmon can be many eV wide, and another zero could have counted. Its energy hasn't been tested against measurement."], "structure": {"cell": {"a": 4.362, "b": 5.533, "c": 9.838}, "sites": [["La", "1a", 0, 0, 0], ["La", "1g", 0, 0.5, 0.5], ["Au", "1d", 0.5, 0, 0.5], ["Au", "2q", 0, 0, 0.3159], ["Au", "2r", 0, 0.5, 0.1663], ["Al", "1f", 0.5, 0.5, 0], ["Al", "4v", 0.5, 0.2531, 0.2572]], "relaxed_in": "r²SCAN", "starting_structure": "a guess, made by putting other elements into a known structure and scaling its cell"}, "values": {"unscreened_plasma_energy_of_free_electrons_eV": 4.84, "least_unscreened_plasma_energy_over_polarisations_eV": 4.66, "polarisation_of_plasmon_and_onset": "none, as they are those of the mean ε", "lowest_plasmon_eV": 12.64, "interband_onset_eV": null, "reflectance_percent": {"450 nm": 54, "550 nm": 60, "633 nm": 60, "650 nm": 60}, "permittivity_at_633_nm": {"ε1": -4.3, "ε2": 23}, "interband_ε2": {"0.5 eV": 48, "0.75 eV": 25, "1 eV": 30, "1.25 eV": 28, "1.5 eV": 24, "2 eV": 22, "3 eV": 11, "5 eV": 7.1}, "plasmonic_quality_−ε1/ε2_at_633_nm": 0.19, "colour_CIELAB": {"L*": 82, "a*": -1, "b*": 5, "C*": 5}, "sunlight_absorbed_by_an_opaque_piece_percent": 38, "daylight_through_a_10_nm_film_percent": 22, "width_of_hyperbolic_range_eV": 0.0, "absorption_of_a_small_sphere_in_water_um2_per_um3": {"400 to 700 nm": 18, "700 to 1350 nm": 5.2}, "mean_interband_ε2_from_800_to_2500_nm": 29}, "ground_state": {"method": "r²SCAN", "program": "dft", "energy_above_hull_meV_per_atom": 57, "magnetic_order": "none"}, "notes_on_the_results": {"notes": ["The free electrons' plasma energy is 4.84 eV (4.9 along a, 5.0 along b and 4.7 along c). With the transitions between bands, the lowest plasmon lies at 12.64 eV, where the mean ε₁ rises through zero and ε₂, with the free electrons' part, is 1.3.", "The mean ε₂ of the transitions between bands is already over 1 at 0.3 eV, the lowest energy that is looked at, so no onset is given. A clear window, in which it stays under 1 just above the plasmon, is looked for only where the plasmon lies under 5 eV.", "At 633 nm, depending on the polarisation, it reflects 60% along a, 62% along b and 59% along c, a contrast of 3 points.", "The absorption of a small sphere of it in water has no strong, clear peak between 0.5 and 5 eV, but rises to 75 μm² per μm³ by 5 eV. The sphere's plasmon needs ε₁ near −3.5 and a small ε₂.", "From 1.48 eV to 1.95 eV, ε₁ is negative for one polarisation and positive for another. But to count as hyperbolic it has to be larger in size than ε₂ in both, and no such range is 0.05 eV wide. Within that stretch it comes nearest at 1.76 eV, where ε is 7.3 + 25i along a, −7.8 + 21i along b and −5.8 + 23i along c."]}, "run_times": {"this_property": ["r²SCAN single point with independent-particle optics (12 atoms, 252 k-points, 126-point k-mesh for the optics, 161 bands, k·p interpolation between the k-points): 2.5 min on 4 vCPUs (AMD EPYC)."]}}